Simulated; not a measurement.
{"formula": "Ca2RuIrSn4", "space_group": "Amm2", "property": "relaxed structure and formation energy", "method": {"name": "r²SCAN", "program": "dft", "known_error": "On alloys and other crystals with few anions or none in our tests, it missed measured formation enthalpies by 0.05 eV per atom and volumes by 1.5% on average. Its competing phases and elements may have used any of our builds. Put on one zero, their energies agreed within 0.13 meV per atom in nine of ten, but about one magnetic run in fifty ended in another state."}, "notes": ["A learned potential took the relaxation's first steps, and DFT finished it. No distortion of lower symmetry was looked for, except any that an order of spins or orbitals brings, so the crystal may be unstable against one.", "The values with spin–orbit coupling rest on a further run, with no atom moved. All the others leave it out.", "The hull is built from a list of measured and predicted phases of these elements, in the same method. Most of those were relaxed by a learned potential and then loosely by DFT, which in a few left the potential's cell as it was.", "In our tests the cohesive energies of 22 transition metals missed by 0.4 eV per atom on average, and a compound carries its elements' errors in proportion.", "The states at the Fermi level are averaged over about 0.1 eV.", "A label such as Ca1 counts that element's sites, in the structure's order.", "The formation energy is relative to fcc Ca, hcp Ru, fcc Ir and grey Sn.", "Our list of phases has no other structure of this formula, so none was compared.", "r²SCAN puts grey tin, the reference for Sn, about 0.1 eV per atom too far below white tin, the metal (against the real difference in Mehl et al., arXiv:2010.07168). So a metal's formation energy can be about 0.1 eV too high for each Sn atom, as our fit to measured intermetallics also finds, with a wide scatter. That changes its energy above the hull only where elemental Sn is a competing phase."], "structure": {"cell": {"a": 7.586, "b": 4.318, "c": 10.887}, "sites": [["Ca", "2a", 0, 0, 0], ["Ca", "2b", 0.5, 0, 0.1329], ["Ru", "2a", 0, 0, 0.2777], ["Ir", "2b", 0.5, 0, 0.8533], ["Sn", "4c", 0.2015, 0, 0.7116], ["Sn", "4c", 0.2965, 0, 0.4185]], "relaxed_in": "r²SCAN", "before_relaxation": {"source": "a calculated one from the Open Quantum Materials Database", "space_group": "Amm2", "cell": {"a": 7.652, "b": 4.338, "c": 10.912}, "sites": [["Ca", "2a", 0, 0, 0], ["Ca", "2b", 0.5, 0, 0.1353], ["Ru", "2a", 0, 0, 0.2784], ["Ir", "2b", 0.5, 0, 0.8547], ["Sn", "4c", 0.2021, 0, 0.7116], ["Sn", "4c", 0.2957, 0, 0.4211]]}}, "values": {"formation_energy_eV_per_atom": -0.533, "energy_above_hull_meV_per_atom": 4, "cohesive_energy_eV_per_atom": 4.36, "band_gap_eV": 0.0, "states_at_fermi_level_per_eV_per_atom": 0.44, "unenhanced_sommerfeld_coefficient_mJ_per_K2_per_mol_of_atoms": 1.05, "density_g_per_cm3": 7.9, "volume_Å3_per_atom": 22.29, "magnetic_order": "none", "formation_energy_with_spin_orbit_eV_per_atom": -0.528, "band_gap_with_spin_orbit_eV": 0.0, "states_at_fermi_level_with_spin_orbit_per_eV_per_atom": 0.44, "dimensions_of_bonding": 3, "is_polar": true, "nearest_neighbours_Å": {"Ru–Sn": 2.72, "Ir–Sn": 2.74, "Ca–Ru": 3.02, "Ca–Ir": 3.04}, "neighbours": {"Ca1": "3 Ru (1 at 3.02 and 2 at 3.24 Å) and 10 Sn (4 at 3.24, 2 at 3.49 and 4 at 3.51 Å)", "Ca2": "3 Ir (1 at 3.04 and 2 at 3.23 Å) and 10 Sn (4 at 3.24, 2 at 3.47 and 4 at 3.53 Å)", "Ru": "6 Sn (2 at 2.72 and 4 at 2.74 Å) and 3 Ca (1 at 3.02 and 2 at 3.24 Å)", "Ir": "6 Sn (2 at 2.74 and 4 at 2.75 Å) and 3 Ca (1 at 3.04 and 2 at 3.23 Å)", "Sn1": "1 Ir at 2.74 Å, 2 Ru at 2.74 Å, 4 Sn (1 at 3.06, 2 at 3.20 and 1 at 3.27 Å) and 5 Ca (2 at 3.24, 1 at 3.49 and 2 at 3.51 Å)", "Sn2": "1 Ru at 2.72 Å, 2 Ir at 2.75 Å, 4 Sn (1 at 3.09, 2 at 3.20 and 1 at 3.27 Å) and 5 Ca (2 at 3.24, 1 at 3.47 and 2 at 3.53 Å)"}, "lowest_mixture_of_other_formulas": [{"formula": "CaIrSn2", "space_group": "Cmcm", "share_of_atoms": 0.5, "formation_energy_eV_per_atom": -0.629, "structure_is_from": "the Materials Project"}, {"formula": "CaRu4Sn6", "space_group": "I-42m", "share_of_atoms": 0.275, "formation_energy_eV_per_atom": -0.266, "structure_is_from": "OQMD"}, {"formula": "CaSn", "space_group": "Cmcm", "share_of_atoms": 0.2, "formation_energy_eV_per_atom": -0.75, "structure_is_from": "the Materials Project"}, {"formula": "Ru", "share_of_atoms": 0.025}], "energy_above_that_mixture_meV_per_atom": 4}, "notes_on_the_results": {"notes": ["No lower state came from starting with parallel or opposed spins."]}, "run_times": {"relaxation_and_ground_state": ["The learned potential PET-MAD, first guess at the structure, which DFT may not use (8 atoms): 10 s on 4 vCPUs (AMD EPYC).", "r²SCAN single point, 6 runs (8 atoms): from 16 s (240 k-points, light settings) to 35 s (540 k-points) on 4 vCPUs (AMD EPYC), summing to 2.5 min.", "r²SCAN single point, 4 runs (16 atoms, spin-polarised, light settings): from 20 s (120 k-points) to 33 s (128 k-points) on 16 vCPUs (AMD EPYC), summing to 1.8 min.", "r²SCAN relaxation (8 atoms, 240 k-points, 7 steps): 16 s on 16 vCPUs (AMD EPYC).", "r²SCAN single point with band energies (8 atoms, 240 k-points, bands at 244 k-points): 19 s on 16 vCPUs (AMD EPYC).", "r²SCAN single point with density of states (8 atoms, 108 k-points, 864-point k-mesh for the density of states): 37 s on 4 vCPUs (AMD EPYC).", "r²SCAN+SOC single point with density of states (8 atoms, 108 k-points, 864-point k-mesh for the density of states): 38 s on 16 vCPUs (AMD EPYC).", "Together these used 60 vCPU-minutes."]}}